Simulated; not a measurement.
{"formula": "Co2Ge3S3", "space_group": "R-3", "property": "band gap under pressure", "method": {"name": "r²SCAN, from cells of slightly less and more volume with the shape and atoms relaxed, at 0 K", "program": "dft", "known_error": "In our tests of r²SCAN on nine mostly stiff crystals without moments, the gap's dE/d ln V was on average 1.0 eV from the measured one and its dE/dP 7 meV per GPa, though a soft crystal's error per GPa can be many times that."}, "caution": "Some of these results are doubtful; see the notes after them.", "values": {"gap_slope_with_pressure_meV_per_GPa": 1.1, "gap_slope_with_log_volume_eV": -0.13, "least_direct_gap_slope_with_log_volume_eV": null, "hydrostatic_bulk_modulus_GPa": 119}, "structure": {"cell": {"a": 11.304, "c": 13.877}, "sites": [["Co", "6c", 0, 0, 0.2447], ["Co", "18f", 0.0004, 0.4981, 0.7563], ["Ge", "18f", 0.0109, 0.8376, 0.3396], ["Ge", "18f", 0.0602, 0.4557, 0.6057], ["S", "18f", 0.0189, 0.8381, 0.8345], ["S", "18f", 0.0538, 0.4529, 0.1002]], "relaxed_in": "r²SCAN", "starting_structure": "a calculated one from the Materials Project"}, "ground_state": {"method": "r²SCAN", "program": "dft", "energy_above_hull_meV_per_atom": 0, "band_gap_eV": 0.75, "magnetic_order": "none"}, "notes_on_the_results": {"notes": ["With 2% less and more volume (steps of 0.02 in ln V), and the shape and atoms relaxed, the pressure changes by +2.49 and −2.27 GPa, which is a bulk modulus of 119 GPa. Each 1% of volume changes a by 0.34% and c by 0.32%.", "The r²SCAN gap changes by +2 meV when squeezed and by −3 meV when stretched, so dE/d ln V is −0.13 eV and dE/dP is 1.1 meV per GPa.", "The least direct gap changes by +14 meV when squeezed and by −33 meV when stretched. Those make no single slope. The squeezed side alone gives a dE/d ln V of −0.71 eV and the stretched side −1.63, and neither counts as a result.", "A slope of under 1 eV in the volume is within the method's error, so even its sign is unsure.", "The remaining notes are on the crystal's structure and ground state.", "At its size, the gap in r²SCAN is typically 20 to 40% too narrow, by our tests, and can be under half the real one."]}, "run_times": {"this_property": ["r²SCAN relaxation in a fixed cell, 5 runs (32 atoms, 81 k-points): from 21 s (2 steps) to 39 s (5 steps) on 16 vCPUs (AMD EPYC), summing to 2.4 min.", "r²SCAN single point with band energies, 3 runs (32 atoms, 54 k-points, bands at 30 k-points): 21 to 22 s each on 16 vCPUs (AMD EPYC), summing to 64 s.", "Together these used 56 vCPU-minutes."]}}